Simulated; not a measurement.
{"formula": "Sb2O5", "space_group": "C2/c", "property": "Seebeck coefficient against doping and temperature", "of": {"carriers": "holes"}, "method": {"name": "Boltzmann equation at a constant relaxation time, on r²SCAN's bands with spin–orbit coupling", "program": "The DFT code and BoltzTraP2 26.3.1"}, "notes": ["BoltzTraP2 interpolated the bands from 191 k-points that symmetry leaves distinct, and misses further points near the edges by about 1 meV.", "Each mass is that of one parabolic band with as many holes and the same conductivity or Seebeck coefficient.", "The values without an axis are for grains of all orientations side by side. In so low a symmetry the axes are the conductivity's principal ones, which are found anew at each doping and temperature.", "While one sign of carrier conducts, the coefficient depends on how the relaxation time changes with energy, and not on its length. The second set of values has scattering in proportion to the density of states, which in doped crystals missed measurements by more, nearly always falling short, and sometimes had the wrong sign.", "Doping only moves the Fermi level in the static crystal's bands, which is crude at 10²¹ per cm³. Phonon drag and polarons are left out, and whether the crystal can be so doped or so heated isn't calculated.", "The remaining notes are on the crystal's structure and ground state.", "The gap in r²SCAN is typically 20 to 30% too narrow, by our tests."], "caution": "Some of these results are doubtful; see the notes after them.", "structure": {"cell": {"a": 12.697, "b": 4.807, "c": 5.447, "beta": 103.74}, "sites": [["Sb", "8f", 0.1381, 0.241, 0.2805], ["O", "4e", 0, 0.4191, 0.25], ["O", "8f", 0.1029, 0.0848, 0.951], ["O", "8f", 0.2026, 0.4209, 0.6234]], "relaxed_in": "r²SCAN", "starting_structure": "a measured one from the Crystallography Open Database"}, "values": {"net_doping_per_cm3": [1e+18, 1e+19, 1e+20, 1e+21], "seebeck_coefficient_microvolt_per_K": {"300 K": [727, 529, 336, 167], "600 K": [843, 645, 447, 255], "900 K": [796, 691, 494, 298]}, "seebeck_coefficient_with_scattering_by_density_of_states_microvolt_per_K": {"300 K": [619, 422, 227, 61], "600 K": [752, 553, 356, 171], "900 K": [-766, 492, 428, 238]}, "seebeck_coefficient_by_axis_microvolt_per_K": {"best conducting": {"300 K": [740, 542, 348, 175], "600 K": [840, 642, 444, 250], "900 K": [818, 682, 484, 287]}, "second": {"300 K": [700, 502, 308, 140], "600 K": [822, 623, 426, 236], "900 K": [774, 680, 484, 289]}, "third": {"300 K": [760, 562, 368, 199], "600 K": [883, 685, 487, 294], "900 K": [784, 721, 524, 326]}}, "conductivity_over_relaxation_time_1e18_per_ohm_m_s": {"300 K": [0.0072, 0.072, 0.7, 5.6], "600 K": [0.004, 0.04, 0.4, 3.7], "900 K": [0.0032, 0.03, 0.3, 2.9]}, "conductivity_over_relaxation_time_by_axis_1e18_per_ohm_m_s": {"best conducting": {"300 K": [0.0097, 0.097, 0.95, 8.1], "600 K": [0.0057, 0.057, 0.56, 5.3], "900 K": [0.0043, 0.042, 0.41, 4.0]}, "second": {"300 K": [0.0086, 0.086, 0.82, 5.8], "600 K": [0.0039, 0.039, 0.39, 3.5], "900 K": [0.0029, 0.027, 0.27, 2.6]}, "third": {"300 K": [0.0033, 0.033, 0.32, 2.8], "600 K": [0.0025, 0.025, 0.25, 2.4], "900 K": [0.0024, 0.022, 0.22, 2.2]}}, "undoped_seebeck_coefficient_microvolt_per_K": {"900 K": -682}, "undoped_seebeck_coefficient_with_scattering_by_density_of_states_microvolt_per_K": {"900 K": -685}, "undoped_seebeck_coefficient_by_axis_microvolt_per_K": {"best conducting": {"900 K": -700}, "second": {"900 K": -689}, "third": {"900 K": -653}}, "undoped_conductivity_over_relaxation_time_1e18_per_ohm_m_s": {"900 K": 0.004}, "undoped_conductivity_over_relaxation_time_by_axis_1e18_per_ohm_m_s": {"best conducting": {"900 K": 0.0043}, "second": {"900 K": 0.0041}, "third": {"900 K": 0.0037}}, "undoped_carriers_of_each_sign_per_cm3": {"900 K": 4.1e+16}, "fermi_level_below_the_valence_band_top_eV": {"300 K": [-0.15, -0.09, -0.03, 0.04], "600 K": [-0.39, -0.27, -0.15, -0.02], "900 K": [-0.64, -0.46, -0.28, -0.1]}, "conductivity_mass_in_electron_masses": {"300 K": [3.9, 3.9, 4.0, 5.1], "600 K": [7.0, 7.0, 7.0, 7.6], "900 K": [9.2, 9.2, 9.3, 9.6]}, "seebeck_mass_in_electron_masses": {"300 K": [6.1, 6.1, 6.3, 7.2], "600 K": [7.5, 7.5, 7.5, 7.6], "900 K": [7.2, 7.2, 7.2, 7.2]}, "highest_power_factor_over_relaxation_time_1e10_W_per_m_K2_s": {"300 K": 16, "600 K": 24, "900 K": 26}, "doping_at_that_power_factor_per_cm3": {"300 K": 1e+21, "600 K": 1e+21, "900 K": 1e+21}, "seebeck_coefficient_at_that_power_factor_microvolt_per_K": {"300 K": 167, "600 K": 255, "900 K": 298}, "gap_of_these_bands_eV": 1.36}, "ground_state": {"method": "r²SCAN", "program": "dft", "energy_above_hull_meV_per_atom": 0, "magnetic_order": "none"}, "notes_on_the_results": {"notes": ["The undoped crystal's own electrons and holes change the coefficient by 10 μV/K or more up to 10¹⁸ per cm³ at 900 K, and the second set's often at heavier doping and lower temperature too. Those values hang on the gap, and on giving electrons and holes the same relaxation time. r²SCAN usually makes a gap too narrow. HSE06 gives these bands a gap of 2.34 eV.", "The bands have a gap of 1.36 eV, against a gap of 1.36 eV without spin–orbit coupling.", "Within 0.3 eV of their top, the valence bands have maxima at a point near k = (0.19, 0, −0.15) (2 valleys), at a point near k = (1, 0.36, 0) (2 valleys, 0.05 eV lower), at the zone-boundary point k = (1, 0, −0.5) (one valley, 0.09 eV lower), at a point near k = (0.99, 0.2, 0) (2 valleys, 0.17 eV lower) and further off at other points. Here k is in the reciprocal axes of the conventional cell. Valleys with a barrier of under 15 meV between them count as one.", "The undoped values hang on the gap, and the coefficient above all on the assumption that electrons and holes have the same relaxation time. At 900 K they hold only for a perfect crystal, since a real one's defects can outnumber so few carriers. At 900 K the coefficient can be tens of μV/K off, since the sums count no state over 18 kT from the Fermi level. At 300 and 600 K the gap is too wide for the sums to give them.", "The highest power factor is sought among the dopings of 10¹⁷ to 10²¹ per cm³ that give the coefficient the carriers' own sign, and leave the Fermi level within 0.5 eV of the gap. At 300, 600 and 900 K it is still rising at one of those limits."], "on_the_method": {"known_error": "In our only tests with gaps over 1 eV in r²SCAN, on three oxides and TiCoSb, whose gaps reach 2.2 eV, it fell short of all 14 measured coefficients, typically by a third."}}, "run_times": {"this_property": ["r²SCAN+SOC single point with band energies, 3 runs (14 atoms, 60 k-points): from 12 s (bands at 41 k-points) to 21 s (bands at 72 k-points) on 16 vCPUs (AMD EPYC), summing to 53 s.", "BoltzTraP2, band interpolation and Boltzmann transport (14 atoms, 11 bands, 191 irreducible k-points): 6 s on 4 vCPUs (AMD EPYC).", "BoltzTraP2, band interpolation and search for valleys (14 atoms, 11 bands, 191 irreducible k-points): 3 s on 4 vCPUs (AMD EPYC).", "Together these used 15 vCPU-minutes."]}}